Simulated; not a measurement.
{"formula": "AgBiF4", "space_group": "P4/mmm", "property": "point defect", "of": {"defect": "Sr on Ag's site"}, "method": {"name": "HSE06 supercell at one k-point, with the atoms held where r²SCAN left them after a search in PBEsol, and corrected for its size", "program": "VASP 6.6.1, with our DFT code for the band gap and the permittivities, and pydefect 0.10.1 for the correction"}, "notes": ["Charges from +1 to −1 were calculated, in a supercell of 48 atoms whose images lie 9.8 Å apart. There, at one mean-value k-point, away from Γ, VASP relaxed nine defect structures with PBEsol, and then, with r²SCAN, the best at each charge that the defect held. A relaxation stops, often at its first step in the second functional, once it is predicted to gain under 4 meV more in the first or 8 meV in the second, and that gain is counted. One that runs out of steps may have up to 50 meV left. The size correction (after Kumagai and Oba) uses a static permittivity of 9 to 75 by axis.", "Only the nearest neighbours are listed, so longer bonds may be left out.", "A shallow level's depth isn't the hybrid's own, since the model takes its mass and permittivity from the study in r²SCAN. In such a compound of Bi, HSE06's gap may be too wide as well as too narrow, and the levels' depths err with it.", "The remaining notes are on the crystal's structure and ground state.", "r²SCAN puts Cu's and Ag's filled d levels too high, so such a compound's gap is typically 1 to 2 eV too narrow, and can close.", "With spin–orbit coupling a gap in r²SCAN is usually too narrow, so it needn't be nearer the real one than the gap without."], "caution": "Some of these results are doubtful; see the notes after them.", "structure": {"cell": {"a": 3.957, "c": 5.816}, "sites": [["Ag", "1a", 0, 0, 0], ["Bi", "1d", 0.5, 0.5, 0.5], ["F", "4i", 0, 0.5, 0.2734]], "relaxed_in": "r²SCAN", "starting_structure": "a calculated one, made by putting other elements into a structure from the Materials Project or the Crystallography Open Database and relaxing it with the learned potential PET-OMat"}, "values": {"host_band_gap_eV": 3.81, "stable_charges": [1, 0], "transition_levels": [{"charges": "+1/0", "above_valence_band_eV": 3.81, "below_conduction_band_eV": 0.0, "kind": "shallow donor"}]}, "ground_state": {"method": "r²SCAN", "program": "our DFT code", "energy_above_hull_meV_per_atom": 19, "magnetic_order": "none"}, "notes_on_the_results": {"notes": ["VASP then ran HSE06 on two of the defect's structures and on the perfect cell, with the atoms held. Those are the states that were stable in r²SCAN or might become so, and the hybrid hasn't tested any other charge. The valence-band top is the perfect cell's highest level, moved by r²SCAN's step from its k-point to the true top, and the gap of 3.8 eV is HSE06's by our DFT code. These values leave out spin–orbit coupling, which narrows the ground state's gap by 0.49 eV.", "As the Fermi level rises through the gap, the defect's charge goes from +1 to 0. (+1/0) is shallow: no deeper state of its electron was found, and a hydrogen-like model with a calculated band mass of 0.51 free-electron masses binds it by under 0.01 eV. No negative state was found to be stable in the gap.", "Counting from the valence-band top, the study from r²SCAN's energies, in the same gap, has (+1/0) shallow, under 0.01 eV from the conduction-band bottom by a hydrogen-like model.", "At a charge of +1, it has 8 F at 2.50 Å, where Ag had 8 F at 2.54 Å.", "In HSE06 some of the charge is in a band at a charge of 0, so that state is left out.", "At a charge of −1 the extra electrons spread widely from each of the search's usual starting structures that settled in PBEsol, whose conduction band lies too low. So three distorted starting structures were relaxed again at a k-point where that band lies 0.80 eV higher. None gave a settled structure with those electrons localised in the gap. A DX centre isn't ruled out.", "These further numbers aren't settled. A state at a charge of 0 isn't counted, since some of the charge is in a band. If it is counted, then by HSE06's own states, at +1 and 0, (+1/0) lies 0.11 eV below the conduction-band bottom. The energy of so spread an electron depends on the cell. At its one k-point, the perfect crystal's lowest empty level lies 0.18 eV above the conduction-band bottom, and the electron gains up to 0.18 eV by exchange with itself."], "on_the_method": {"known_error": "Twenty donors' levels were 0.13 eV from measured ones on average, but the eight deeper than 0.1 eV were 0.3 off and the worst 1.2."}}, "run_times": {"this_property": ["Our DFT code, r²SCAN single point, 2 runs (6 atoms): 4 s (96 k-points) and 6 s (392 k-points) on 4 vCPUs (AMD EPYC).", "Our DFT code, HSE06 single point with band energies (6 atoms, 108 k-points, bands at 2 k-points): 16 s on 16 vCPUs (Intel Xeon).", "Our DFT code, r²SCAN single point with band energies (6 atoms, 216 k-points, bands at 4 k-points): 4 s on 4 vCPUs (AMD EPYC).", "Our DFT code, r²SCAN DFPT Γ-point phonons, permittivity and Born charges with their ground state (6 atoms, 150 k-points, further k-points of its own for the field's response): 51 s on 4 vCPUs (Intel Xeon).", "pydefect, finite-size charge corrections, 9 runs: 2 to 3 s each on 4 vCPUs (Intel Xeon), summing to 21 s.", "Its runs, timed or not, include those on the perfect crystal, and the semilocal search for the defect's structures."]}}